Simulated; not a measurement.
{"formula": "Zr5Zn", "space_group": "Cmmm", "property": "electric field gradients and quadrupole couplings", "method": {"name": "r²SCAN", "program": "dft", "known_error": "In our tests on 74 crystals, 83 quadrupole couplings of various elements lay typically 10% from the measured ones, and within 25% four times in five, though small ones can be far off."}, "notes": ["The gradients are for atoms at rest. Vzz is the tensor's principal value of largest size. A coupling is the size of eQVzz/h, for the isotope's tabulated quadrupole moment Q (Stone, IAEA, INDC(NDS)-0833, 2021). A site's number counts its element's sites in the structure's order."], "caution": "Some of these results are doubtful; see the notes after them.", "structure": {"cell": {"a": 4.426, "b": 13.385, "c": 4.356}, "sites": [["Zr", "2a", 0, 0, 0], ["Zr", "4i", 0, 0.3382, 0], ["Zr", "4j", 0, 0.1634, 0.5], ["Zn", "2c", 0.5, 0, 0.5]], "relaxed_in": "r²SCAN", "starting_structure": "a calculated one from the Alexandria database"}, "values": {"sites": {"Zr1": {"Vzz_1e21_V_per_m2": 4.45, "asymmetry": 0.41, "isotope": "91Zr", "quadrupole_coupling_size_MHz": 18.9, "highest_NQR_line_MHz": 5.51}, "Zr2": {"Vzz_1e21_V_per_m2": 1.65, "asymmetry": 0.12, "isotope": "91Zr", "quadrupole_coupling_size_MHz": 7.04, "highest_NQR_line_MHz": 2.11}, "Zr3": {"Vzz_1e21_V_per_m2": 2.7, "asymmetry": 0.74, "isotope": "91Zr", "quadrupole_coupling_size_MHz": 11.5, "highest_NQR_line_MHz": 3.17}, "Zn": {"Vzz_1e21_V_per_m2": 2.2, "asymmetry": 0.3, "Vzz_axis": "along b", "isotope": "67Zn", "quadrupole_coupling_size_MHz": 6.48, "highest_NQR_line_MHz": 1.91}}}, "ground_state": {"method": "r²SCAN", "program": "dft", "energy_above_hull_meV_per_atom": 63, "magnetic_order": "none"}, "notes_on_the_results": {"notes": ["At Zr1, Zr2 and Zr3, a coarser mesh of k-points may change the gradient by up to a quarter, or by 0.04 × 10²¹ V/m² where it is small.", "The remaining notes are on the crystal's structure and ground state.", "Another structure of this formula, one from Alexandria in space group P4/mmm, lies 19 meV per atom below the crystal."]}, "run_times": {"this_property": ["r²SCAN single point with electric field gradients, 2 runs (6 atoms): 11 s (1,536 k-points) and 23 s (3,200 k-points) on 16 vCPUs (Intel Xeon)."]}}